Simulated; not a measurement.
{"material": "amorphous Ga₉Se₈₂S₉", "family": "infrared chalcogenide glasses", "design": {"base": "Se", "second": "Ga", "second_percent": 9, "third": "S", "third_percent": 9, "fourth": null, "fourth_percent": 0}, "nominal_atomic_percent": {"Ga": 9.0, "S": 9.0, "Se": 82.0}, "method": "One cell of this glass, which learned potentials quenched from the melt and DFT then relaxed. One cell's values scatter about the glass's. The melts were cooled under a load, which was chosen to bring six trial glasses near their measured densities. So fast a quench leaves more disorder than a real glass has, and the composition may really crystallise or unmix. VASP then calculated the cells in r²SCAN+rVV10 at one k-point, without spin. A cell counts as relaxed if no force is over 0.15 eV/Å. A learned potential proposes how the ions follow a strain or a field, and directions in which it slides are pinned. That can leave one cell's modulus a fifth too high. The moduli are Voigt's averages, an upper bound. Neighbours are counted within 0.4 Å of the sum of their covalent radii but not across four-membered rings, and their means are over the atoms. The mean bond length averages each kind of bond's median. The formation energy is from the elements' crystals and molecules, whose runs had their own cutoff and k-meshes, with no correction. The electrons' responses are plain r²SCAN's. The spectrum is of independent electrons on a finer mesh, with the empty bands raised by HSE06's shift. Tauc's line is fitted where α is 100,000 to 400,000 per cm. The index is at 1550 nm, from that spectrum alone. The index leaves out the defects' absorption, below the Tauc gap or under 0.25 eV in r²SCAN. A nearly gapless cell's index can be a fifth from the others'.", "check_against_measurements": {"summary": "Against measurements on chalcogenide films and glasses, this method's mean error, and its root-mean-square error in a change, were: density 3% low and 4% (32 cases, and 1 with no value); Young's modulus 14% low and 20% (32 cases); index 7% high and 11% (18 cases); dielectric constant κ 4% high and 24% (8 cases, and 2 with no value); Tauc gap 22% low and 29% (27 cases). Over amorphous materials of all sorts, they were 1% high and 2% for 50 bond lengths, and 1% high and 13% for 53 coordination numbers. Between like materials the Tauc gap did no better than predicting no change. There were too few cases to judge dielectric constant κ. No formation energy or thermal conductivity was compared.", "properties": {"density": {"bar": "met", "least_change_taken_as_resolved": "10%"}, "Young's modulus": {"bar": "missed, with an error in a change of 20%, against a bar of 13% and 44% for predicting no change", "least_change_taken_as_resolved": "22%"}, "refractive index": {"bar": "missed, with an error in a change of 11%, against a bar of 3.5% and 22% for predicting no change", "least_change_taken_as_resolved": "13%"}, "mean bond length": {"bar": "missed, with an error in a change of 2.7% among films, against a bar of 2% and 22% for predicting no change", "least_change_taken_as_resolved": "4%"}, "mean coordination number": {"bar": "missed, with an error in a change of 13% (15% among films), against a bar of 10% and 69% for predicting no change", "least_change_taken_as_resolved": "17%"}}, "failed": {"Tauc gap, between like materials": "an error in a change of 29%, against a bar of 9% and 24% for predicting no change"}}, "atoms_in_the_cell": {"Ga": 8, "S": 9, "Se": 80}, "density_g_per_cm3": 4.139, "youngs_modulus_gpa": 13.793, "mean_coordination": 2.227, "mean_bond_length_angstrom": 2.348, "formation_energy_ev_per_atom": -0.054, "bulk_modulus_gpa": 11.206, "shear_modulus_gpa": 5.326, "failures": [], "structure_from_the_learned_potential": {"cubic_cell_side_angstrom": 14.146, "positions_angstrom": {"Ga": [[10.798, 0.177, 13.586], [9.774, 1.632, 1.703], [10.29, 12.457, 2.972], [8.519, 2.404, 12.642], [7.183, 13.855, 2.992], [8.322, 12.175, 6.111], [6.36, 1.054, 6.311], [9.764, 1.249, 5.198]], "S": [[8.554, 0.635, 14.111], [8.364, 1.723, 3.418], [5.049, 4.314, 1.624], [3.088, 10.573, 9.01], [3.745, 9.179, 12.282], [10.984, 9.975, 5.267], [8.284, 12.159, 2.073], [10.227, 13.148, 5.203], [4.897, 0.499, 7.971]], "Se": [[5.671, 9.675, 2.722], [1.607, 10.956, 3.78], [3.642, 5.79, 10.64], [3.429, 11.441, 6.923], [4.181, 1.784, 10.798], [5.56, 12.541, 13.096], [5.794, 9.149, 5.056], [7.59, 5.64, 4.396], [11.391, 6.63, 8.826], [13.249, 0.517, 5.411], [2.47, 6.427, 7.233], [6.302, 13.058, 5.088], [11.61, 0.026, 1.757], [0.904, 6.472, 3.258], [0.69, 3.677, 5.648], [10.267, 6.934, 1.544], [8.508, 1.742, 7.127], [12.461, 5.913, 6.839], [3.572, 9.392, 5.812], [10.79, 3.61, 0.864], [0.582, 10.157, 13.626], [0.679, 7.962, 9.954], [9.76, 7.437, 12.119], [11.442, 7.588, 13.756], [10.463, 4.642, 9.647], [0.312, 12.508, 2.604], [8.01, 13.021, 8.374], [8.789, 9.861, 5.592], [14.06, 4.539, 0.018], [0.867, 3.04, 8.942], [13.833, 6.108, 10.928], [7.87, 1.468, 10.576], [8.95, 8.677, 2.28], [0.371, 2.383, 13.288], [4.465, 12.892, 1.009], [5.332, 0.72, 1.904], [6.285, 9.589, 8.394], [0.278, 9.73, 5.258], [6.093, 2.96, 10.171], [1.381, 0.733, 8.332], [8.329, 4.77, 8.676], [2.669, 9.31, 0.104], [0.799, 4.144, 3.327], [11.502, 1.731, 8.801], [10.273, 12.844, 10.421], [13.981, 11.343, 6.996], [1.233, 12.993, 11.091], [3.041, 0.854, 6.775], [7.201, 4.612, 1.222], [0.752, 0.365, 3.794], [6.877, 11.381, 9.725], [3.915, 6.19, 1.225], [3.39, 12.254, 10.342], [6.216, 4.555, 5.903], [13.26, 2.314, 10.281], [13.369, 9.768, 10.304], [9.81, 4.718, 4.327], [12.399, 10.117, 8.185], [9.569, 9.671, 11.408], [11.832, 12.728, 12.253], [1.165, 12.449, 13.352], [4.78, 7.266, 12.069], [11.187, 6.531, 5.007], [11.415, 10.332, 3.118], [11.037, 2.621, 12.86], [2.45, 1.657, 14.122], [2.788, 4.179, 6.465], [7.488, 6.615, 9.836], [7.318, 4.418, 13.016], [4.43, 6.42, 8.47], [8.93, 10.875, 13.304], [6.682, 7.834, 1.766], [8.157, 8.219, 8.171], [6.601, 10.464, 13.328], [11.844, 2.321, 4.748], [5.342, 2.638, 4.816], [4.092, 2.81, 12.984], [11.7, 13.551, 8.708], [3.205, 6.868, 3.376], [1.142, 5.986, 12.867]]}}, "structure_relaxed_by_dft": {"cubic_cell_side_angstrom": 14.218, "positions_angstrom": {"Ga": [[10.919, 0.236, 13.74], [9.845, 1.672, 1.772], [10.323, 12.543, 3.033], [8.602, 2.441, 12.76], [7.195, 13.967, 2.985], [8.279, 12.234, 6.117], [6.319, 1.15, 6.248], [9.739, 1.243, 5.251]], "S": [[8.658, 0.647, 0.011], [8.368, 1.766, 3.45], [4.963, 4.377, 1.469], [3.054, 10.488, 9.063], [3.909, 9.137, 12.227], [10.96, 10.099, 5.381], [8.321, 12.263, 2.088], [10.204, 13.223, 5.27], [4.838, 0.739, 7.973]], "Se": [[5.737, 9.778, 2.859], [1.633, 10.99, 3.893], [3.749, 5.645, 10.775], [3.301, 11.299, 6.952], [4.183, 1.674, 10.889], [5.689, 12.64, 13.027], [5.878, 9.073, 5.15], [7.623, 5.715, 4.426], [11.444, 6.675, 8.88], [13.276, 0.543, 5.513], [2.281, 6.268, 7.528], [6.263, 13.176, 5.08], [11.695, 0.061, 1.857], [0.895, 6.586, 3.179], [0.648, 3.725, 5.588], [10.243, 6.958, 1.487], [8.452, 1.699, 7.184], [12.485, 5.892, 6.912], [3.63, 9.249, 5.875], [10.868, 3.66, 0.941], [0.73, 10.162, 13.578], [0.74, 8.0, 10.012], [9.778, 7.574, 12.074], [11.419, 7.563, 13.749], [10.513, 4.73, 9.788], [0.374, 12.551, 2.666], [7.833, 13.082, 8.383], [8.761, 9.92, 5.626], [14.195, 4.588, 0.027], [0.917, 2.976, 8.917], [13.93, 6.161, 11.006], [7.913, 1.363, 10.75], [9.037, 8.774, 2.285], [0.491, 2.472, 13.323], [4.513, 13.011, 0.805], [5.376, 0.73, 1.799], [6.209, 9.56, 8.617], [0.266, 9.786, 5.351], [6.129, 2.776, 10.174], [1.352, 0.654, 8.29], [8.417, 4.708, 8.702], [2.873, 9.421, 14.182], [0.792, 4.253, 3.292], [11.568, 1.76, 8.881], [10.309, 13.021, 10.603], [13.923, 11.454, 7.005], [1.394, 13.076, 11.058], [3.023, 0.621, 6.716], [7.139, 4.632, 1.208], [0.721, 0.333, 3.907], [7.012, 11.365, 9.829], [3.907, 6.324, 1.097], [3.494, 12.192, 10.349], [6.207, 4.634, 5.923], [13.406, 2.263, 10.301], [13.567, 9.867, 10.367], [9.821, 4.791, 4.358], [12.46, 10.187, 8.315], [9.791, 9.854, 11.449], [11.971, 12.92, 12.31], [1.218, 12.462, 13.332], [4.895, 7.17, 12.126], [11.2, 6.573, 5.09], [11.464, 10.425, 3.251], [11.141, 2.685, 13.004], [2.523, 1.733, 0.023], [2.75, 4.154, 6.476], [7.394, 6.495, 9.807], [7.552, 4.562, 13.097], [4.375, 6.339, 8.564], [9.079, 10.987, 13.377], [6.739, 8.022, 1.738], [8.06, 8.176, 8.211], [6.751, 10.574, 13.371], [11.839, 2.334, 4.893], [5.345, 2.77, 4.755], [4.233, 2.747, 13.035], [11.621, 13.643, 8.763], [3.196, 7.021, 3.234], [1.137, 6.12, 12.959]]}}, "run_times": ["melt and quench on a learned NEP in LAMMPS, and an anneal on PET-MAD-S 1.6, 6 runs (97 to 103 atoms): 897 to 1,185 s each on 4 vCPUs (AMD EPYC).", "r²SCAN+rVV10 relaxation in VASP, 6 runs (97 to 103 atoms): 722 to 3,375 s each on 16 vCPUs (AMD EPYC, Intel Xeon).", "a step, with no result, 4 runs: 79 to 157 s each on 16 vCPUs (AMD EPYC, Intel Xeon).", "r²SCAN+rVV10 elastic constants in VASP, 6 runs (97 to 103 atoms): 1,107 to 1,722 s each on 16 vCPUs (AMD EPYC, Intel Xeon).", "HSE06 levels in VASP, 4 runs (97 to 103 atoms): 223 to 566 s each on 16 vCPUs (AMD EPYC, Intel Xeon).", "r²SCAN optical spectrum in VASP, 4 runs (97 to 103 atoms): 623 to 1,206 s each on 16 vCPUs (AMD EPYC, Intel Xeon)."]}